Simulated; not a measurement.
{"formula": "SrUCl6", "space_group": "R-3", "property": "refractive index and optical absorption", "method": {"name": "r²SCAN+U by independent particles, moved to HSE06's gap, without excitons, local fields, phonons or spin–orbit coupling", "program": "dft", "known_error": "We have no test on magnets, and in our tests on 54 other crystals with direct gaps over 1.2 eV, it missed the refractive index measured below the gap by 3% on average."}, "notes": ["In a magnet one shift for all transitions is crude, and those within an ion's own shell, which colour many such crystals, are missing. With uranium, spin–orbit coupling could lower the edge by anything from almost nothing to about 1.2 eV, and no value from this spectrum is corrected for that. If p, d or f levels of uranium form a band edge, spin–orbit coupling mixes them, which can brighten a weak or forbidden transition, though not one that parity forbids. r²SCAN+U misplaces the f levels of uranium, so the transitions from or to them are unreliable.", "Spin–orbit coupling, which is left out, splits a partly filled f shell, and may change the gap and this spectrum markedly.", "The onsets share the error of HSE06's gap. We have no test on such magnets, and in our tests on four magnetic dioxides of actinides HSE06 missed the measured gap by 0.3 eV on average.", "Coordinates of k are in the reciprocal axes of the conventional cell.", "The remaining notes are on the crystal's structure and ground state.", "The ground state's moments on uranium are the spins alone, without the orbital moments that spin–orbit coupling brings. The real moments on uranium, and their order, may be quite different, or they may vanish.", "In our tests on UO₂, CeO₂ and CeF₃, the gap in r²SCAN+U was about 1 to 3 eV too narrow (against the measured gaps in Chen and Kaltsoyannis, J. Phys. Chem. C 126, 11426, 2022; Lukens et al., Chemical Science, 2023; and Itoh et al., Journal of Luminescence, 2009).", "With spin–orbit coupling a gap in r²SCAN+U is usually too narrow, so it needn't be nearer the real one than the gap without.", "r²SCAN+U can choose the wrong magnetic order, or give one to a crystal that really has none."], "caution": "The crystal's structure or ground state is in some doubt; see the notes after the results.", "values": {"refractive_index_at_long_wavelengths": 1.72, "electronic_permittivity": 2.94, "refractive_index_at_589_nm": 1.74, "refractive_index_at_589_nm_by_polarisation": {"across c": 1.74, "along c": 1.75}, "birefringence_at_long_wavelengths": 0.003, "birefringence_at_589_nm": 0.004, "abbe_number": 34, "onset_of_direct_absorption_at_1_per_μm_eV": 4.7, "onset_above_band_gap_eV": 1.4, "onset_of_direct_absorption_at_10_per_μm_eV": 4.8, "direct_absorption_at_589_nm_per_μm": 0, "efficiency_of_an_ideal_solar_cell_0.5_μm_thick_by_direct_absorption_percent": 0.2}, "structure": {"cell": {"a": 6.745, "c": 19.366}, "sites": [["Sr", "3a", 0, 0, 0], ["U", "3b", 0, 0, 0.5], ["Cl", "18f", -0.0143, 0.3097, 0.5799]], "relaxed_in": "r²SCAN+U (U = 1 eV on uranium)", "starting_structure": "a calculated one from the Alexandria database"}, "ground_state": {"method": "r²SCAN+U", "program": "dft", "energy_above_hull_meV_per_atom": 23, "magnetic_order": "ferromagnetic", "kind_of_order_is_decided_in_this_method": false}, "notes_on_the_results": {"notes": ["Every transition is moved up by 1.40 eV, which makes the least direct gap 3.34 eV, as in HSE06. The band gap in HSE06 is 3.30 eV, and without phonons nothing is absorbed between the two.", "The transition across r²SCAN+U's least direct gap, at a point near k = (0.61, −0.33, 0.11), is forbidden or nearly so: its Kane energy 2|p|²/m is under 0.01 eV. No transition at that point up to 3.0 eV higher has a mean Kane energy of 1 eV.", "Direct absorption that is under 1 per μm, but can still matter in a thick piece, begins at the least direct gap of 3.34 eV.", "The polarisations' onsets lie close together: their spread, from where one reaches 1 per μm to where all do, is 0.03 eV.", "Up to 10 eV, the mean ε₂, smoothed by 0.1 eV, has 6 peaks, of which the lowest in energy and the most prominent are 0.57 at 4.9 eV, 2.2 at 6.0 eV, 1.8 at 6.9 eV and 4.3 at 8.2 eV.", "The remaining notes are on the crystal's structure and ground state.", "The magnetic order is undecided, since the lowest states are too close to rank with confidence."]}, "run_times": {"this_property": ["HSE06 single point with band energies, 2 runs (8 atoms, 3×3×3 k-mesh, bands at 4 k-points, spin-polarised): 1.9 min each on 16 vCPUs (Intel Xeon).", "PBEsol+U single point, 2 runs (8 atoms, 16 k-points, spin-polarised): 13 to 14 s each on 4 vCPUs (Intel Xeon).", "PBEsol+U search for the lowest filling of the orbitals (8 atoms, 16 k-points, spin-polarised, light settings): 28 s on 4 vCPUs (Intel Xeon).", "r²SCAN+U single point with independent-particle optics, 2 runs (8 atoms, 200 k-points, spin-polarised): 20 s (1 k-point for the optics, 34 empty bands) and 3.1 min (62 empty bands, k·p interpolation between the k-points) on 16 vCPUs.", "Together these used 2.0 vCPU-hours."]}}